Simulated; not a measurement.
{"material": "amorphous C₄₈B₄₂Si₁₀ at 2.847 g/cm³", "nominal_atomic_percent": {"B": 42.0, "C": 48.0, "Si": 10.0}, "how_its_cells_were_made": "Learned potentials (NEPs) cooled 6 melts of about 100 atoms (starting temperature 3900 to 4200 K) at 8.5 to 34 K/ps, at the stated density. Of several coolings of each, the amorphous one of lowest energy was annealed by the learned potential PET-MAD. The amorphous ones were 6 from the NEP fitted to PBEsol. VASP, in r²SCAN+rVV10 without spin, then relaxed each glass's atoms at 0 K. Springs hindered gas molecules from forming while it was hot. The density is an input. So fast a quench leaves far more dangling bonds than a real film has, and the composition may really crystallise or unmix.", "cell": "Number 4 of 6. One cell's values scatter about the glass's.", "atoms_in_the_cell": {"B": 42, "C": 48, "Si": 10}, "structure": {"method": "A learned potential's quench, last relaxed in r²SCAN+rVV10 by our DFT code.", "cubic_cell_side_angstrom": 9.145, "positions_angstrom": {"B": [[5.74, 1.34, 7.74], [2.9, 3.01, 4.54], [0.88, 0.5, 8.88], [5.12, 1.26, 4.76], [0.36, 7.45, 9.01], [4.32, 5.38, 6.23], [3.31, 4.95, 0.55], [7.15, 6.78, 0.27], [3.15, 0.84, 6.12], [3.45, 3.12, 2.18], [0.04, 4.98, 8.93], [8.52, 1.23, 0.3], [4.86, 3.54, 4.43], [2.15, 7.48, 3.79], [3.08, 6.32, 1.53], [3.26, 5.45, 3.82], [2.44, 0.83, 8.3], [1.0, 3.42, 1.73], [4.1, 8.4, 7.68], [3.5, 7.7, 5.16], [6.01, 8.49, 6.26], [4.99, 7.23, 1.82], [6.79, 8.26, 8.15], [6.89, 1.85, 5.11], [6.84, 8.9, 4.15], [8.5, 6.72, 6.94], [3.59, 5.65, 8.08], [2.67, 7.96, 0.43], [4.99, 5.34, 8.98], [0.48, 3.35, 3.98], [1.48, 7.87, 6.49], [5.27, 1.41, 2.84], [8.88, 7.19, 4.53], [6.84, 2.67, 2.78], [1.46, 2.16, 6.19], [7.16, 6.84, 2.64], [6.83, 9.12, 1.11], [4.19, 1.29, 0.47], [5.64, 4.95, 2.32], [6.46, 5.05, 7.79], [5.36, 6.85, 4.21], [7.99, 4.22, 2.22]], "C": [[4.03, 1.71, 1.98], [1.05, 7.83, 4.9], [1.21, 8.41, 0.68], [1.47, 3.32, 5.16], [4.68, 8.03, 3.09], [7.87, 0.93, 4.17], [2.25, 6.23, 2.85], [5.87, 0.88, 6.22], [1.17, 0.99, 3.14], [4.86, 2.35, 8.59], [3.65, 3.97, 3.52], [0.39, 1.07, 6.46], [6.66, 0.56, 8.75], [7.77, 6.78, 5.56], [3.58, 9.12, 8.99], [0.84, 0.05, 7.33], [7.35, 3.07, 6.0], [3.56, 1.64, 4.85], [4.64, 5.71, 1.32], [0.01, 4.54, 1.31], [5.48, 7.65, 7.6], [5.88, 2.49, 3.96], [3.97, 6.25, 4.97], [5.12, 4.05, 5.88], [6.46, 7.57, 1.39], [1.11, 6.19, 8.59], [8.08, 1.71, 2.81], [6.56, 7.68, 5.1], [8.62, 4.42, 3.71], [8.62, 7.2, 2.97], [7.74, 5.71, 8.51], [6.48, 4.09, 6.42], [3.38, 8.34, 3.71], [0.49, 3.74, 7.91], [6.26, 5.76, 3.47], [5.59, 0.06, 3.34], [5.18, 6.15, 7.57], [3.08, 4.69, 7.06], [3.16, 8.46, 6.45], [6.52, 3.8, 1.77], [8.08, 0.69, 1.67], [0.92, 6.44, 7.05], [8.07, 7.39, 8.3], [2.55, 6.33, 9.08], [7.5, 1.94, 8.61], [0.47, 2.28, 2.77], [2.68, 1.91, 7.17], [2.5, 3.62, 1.04]], "Si": [[0.28, 8.72, 2.18], [1.75, 2.73, 8.73], [1.4, 4.67, 6.55], [4.02, 3.17, 7.19], [0.49, 5.66, 2.68], [2.95, 0.87, 3.25], [6.28, 3.34, 0.03], [7.38, 5.14, 4.8], [8.52, 2.5, 7.21], [0.38, 0.42, 4.72]]}}, "density": {"method": "It's an input.", "g_per_cm3": 2.85}, "pressure": {"method": "The static pressure at that density, in r²SCAN+rVV10 by our DFT code.", "known_error": "It was within 1.5 GPa of VASP's in 19 films. It depends on the quench, and isn't a prediction of a deposited film's stress.", "caution": "Some of these results are doubtful; see the notes after them.", "gpa": 12.0, "notes_on_the_results": {"caution": ["At this density the quenched network is strongly compressed, so the values below aren't those of a film that is free of stress."]}}, "thermal_conductivity": {"method": "Calculated by the harmonic theory of Allen and Feldman, in r²SCAN+rVV10 without spin, by our plane-wave PAW DFT code. That relaxed the cell's atoms again at its volume, to 0.003 eV/Å, and found its force constants by perturbation theory, at 500 eV and the k-point (¼, ¼, ¼). They were interpolated to 4×4×4 wavevectors, with the long-ranged forces of the Born charges. A mode's diffusivity sums its couplings to the others by the heat flux, and we gave that sum's delta function a Gaussian's standard deviation of 2.3 meV, which is four spacings of the lower half of the modes. The modes have Bose–Einstein statistics, and the structure is frozen at every temperature. Anharmonicity, the long free paths of sound waves, any electrons' heat and a film's interfaces are left out.", "known_error": "It failed its check, and can read far too low. For 17 films of silicon nitride, silicon and carbon at room temperature, it gave a median 0.7 of the measured value, and 0.4 to 1.0 for eight in ten. It told them apart no better than one constant does. Hydrogenated silicon came out at a third of the measured value, and a bulk diamond-like carbon at under a tenth. Three carbon films read 0.8 to 1.5 at room temperature, and 0.4 to 0.9 at 100 K.", "cautions": ["Some of these results are doubtful; see the notes after them."], "at_300_k_w_per_m_k": 1.73, "along_x_y_and_z_at_300_k_w_per_m_k": [1.74, 1.76, 1.7], "by_temperature_w_per_m_k": {"100 K": 0.479, "150 K": 0.867, "200 K": 1.22, "250 K": 1.51, "300 K": 1.73, "400 K": 2.05, "500 K": 2.25, "600 K": 2.38}, "notes_on_the_results": {"cautions": ["In this cell, halving or doubling the Gaussian changes the value at 300 K by 11%.", "In this cell, halving or doubling the Gaussian changes the value at 100 K by 30%."]}}, "dielectric_response": {"method": "Perturbation theory in r²SCAN+rVV10 by our DFT code, on a shifted 2×2×2 mesh, with the ions' part from the harmonic modes at Γ. One soft mode can dominate that part in a cell.", "known_error": "These weren't checked against measurements, and defect levels in a quenched cell's gap can inflate them. In 16 cells the electronic constant was a median 7% above that of a method in VASP, and the static one 11%. In this cell, the program warned that the k-points may be too few for this response.", "electronic_dielectric_constant": 12.7, "static_dielectric_constant": 17.6, "mean_born_charges_e": {"B": 1.47, "C": -1.85, "Si": 2.72}}, "run_times": ["r²SCAN+rVV10 relaxation, perturbation theory with a field and Allen–Feldman sums in our DFT code (100 atoms): 374 s on 16 vCPUs (AMD EPYC)."]}